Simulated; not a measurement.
{"property": "the formation energy and dipole of a step, from a vicinal face", "crystal": "WSi₂, in the C11b structure", "terrace": "(110)", "step": "the step along [1-11]", "vicinal_face": "(3 2 -1)", "PBEsol_sizes_ang": {"terraces' width": 9.8, "step's period": 4.52, "step's height": 2.27}, "series": ["The step along [1-11] on WSi₂(110), by the terraces' width", "The step along [1-11] between (110) terraces, on the (3 2 -1) faces of C11b crystals, by the crystal"], "method": "Plane-wave PAW DFT in VASP 6.6.1, in r²SCAN+rVV10, PBEsol, RPBE and LDA, with the datasets Si and W_sv (made for PBE), a cutoff of 400 eV and 0.3 eV of first-order Methfessel–Paxton smearing, from which the energies are extrapolated to none. In rVV10, b is 11.95. PBEsol relaxed the atoms, keeping their symmetry, until no force passed 0.009 eV/Å, with rough real-space projectors and 18 k-points in the whole zone. Each method's energy is a single point on that structure, stretched to the method's own bulk lattice, on 83 k-points in PBEsol and as dense a mesh in the others. Each slab's energy includes a small correction for the truncation of its Ewald sum. The runs have no spin. There is no spin–orbit, zero-point or thermal term. No reconstruction was tried, though some real faces and edges have one.", "definitions": "A vicinal face is a regular staircase of terraces and steps, each one layer high. The step's energy is the face's energy less that of its terraces, for each period or length of step, so it includes the steps' interaction at this spacing. The terraces' part is read from a straight line through the energies of relaxed flat slabs of 4 to 11 layers, whose single points have 625 k-points, at as many W atoms for the area projected on the terrace. That fit, and the mean that gives the terrace's work function, weight the thicker slabs more. The edge can end at different rows of atoms, and 3 such endings are given, from the lowest in PBEsol up. No edge with partly filled rows or swapped atoms was tried. An edge with more or less Si has an energy that depends on the chemical potentials. It's given midway between the limits that the pure elements set at 0 K, and at each limit, though other compounds may narrow that range. The dipole is the fall in the work function from the flat terrace's, times the face's area for each period of step and the vacuum's permittivity, and is positive with its positive end outward. Each slab was cut from the bulk crystal with a centre of inversion, so that its two faces are alike, and no atom is held. Lengths are in Å, and atoms are listed from the outermost in. Neighbours are those within 3.13 Å as cut. An atom's move and the mean change in its distances to them are from the slab as cut. Its d centre is the mean energy of its filled d states, relative to the Fermi level.", "known_errors": "This method missed our check against 13 measured step energies, some of which are free energies at high temperature. r²SCAN+rVV10's median error was 17% (PBEsol 11%, LDA 14%, RPBE 41%), within our mark of 20%, but only 61% of clearly different pairs came in the right order, where we asked for 80%. Its eight values on Cu, Ag, Pt and Pb were all within 20%, and two on TiN(100) within 31%. On Nb(110) it was five times the measured value, whose surface probably held oxygen. Its dipoles were 28% under the measured one on Cu(111), and 76% under on Pt(111). In PBEsol tests, steps' energies on Cu(111), Cu(100), Ru(0001), Mo(110) and Ir(111) stayed within ±1.5% in slabs 16 to 24 Å thick. Al's were up to 17% higher at 18 Å than at 24 Å with a denser k-mesh and wider smearing, and their dipoles were up to 3.5 times as large, or of the other sign. From 24 to 36 Å, four of Al's then stayed within ±3%, though their dipoles still moved by 10 to 28%. One on Ir(110) varied by ±9% from 18 to 30 Å, one on Pb(100) by ±10% from 18 to 24 Å, and one on Pb(111) by ±13% from 18 to 36 Å. On wide terraces of Cu and Ag, a k-mesh 1.7 times as dense each way moved them by 1 to 3%. Relaxing in each method moved those on Cu, Ru, Mo and TiN(100) by at most 0.5%. None of 13 steps found a lower structure when shaken in a cell twice as long.", "endings": [{"ending": "the first, in which the atom with fewest neighbours is Si, with 5, and each period has no excess of either element", "step_energy_meV_per_period": {"r²SCAN+rVV10": 387, "PBEsol": 439, "RPBE": 273, "LDA": 454}, "step_energy_meV_per_ang": {"r²SCAN+rVV10": 85.7, "PBEsol": 97.1, "RPBE": 59.9, "LDA": 100.9}, "agreement": "The methods agree on its sign, and their range is 47% of their mean.", "changes_in_PBEsol's_energy_per_period_in_numerical_checks": {"a slab about 13 Å thick in place of 18": "+18 meV (4%)", "a k-mesh about 1.25 times as coarse each way": "+0 meV (0%)", "the two flat slabs of the nearest thicknesses in place of the line through all": "-14 meV (3%)"}, "trial_with_spin": "In r²SCAN+rVV10, on the relaxation's k-mesh and begun with 1 μB on each transition-metal atom, the thinner slab kept no moment over 0.05 μB.", "vicinal_face's_surface_energy_J_per_m2": {"r²SCAN+rVV10": 2.78, "PBEsol": 2.645, "RPBE": 2.171, "LDA": 2.707}, "vicinal_face's_work_function_eV": {"r²SCAN+rVV10": 4.52, "PBEsol": 4.52, "RPBE": 4.34, "LDA": 4.69}, "step_dipole_debye_per_period": {"r²SCAN+rVV10": -0.265, "PBEsol": -0.171, "RPBE": -0.209, "LDA": -0.155}, "change_in_PBEsol's_dipole_on_the_thinner_slab": "-0.009 debye (5%)", "in_PBEsol": {"missing_neighbours_per_period_beyond_the_terraces'": 4.0, "fall_in_the_step's_energy_by_relaxation_meV_per_period": 100, "slab": {"face": "(3 2 -1)", "atoms": {"Si": 40, "W": 20}, "thickness_in_the_terrace's_layers": 8.0, "cell_ang": [[4.519, 0.0, 0.0], [1.163, 10.061, 0.0], [0.0, 0.0, 29.4]], "upper_face's_atoms_that_lack_neighbours": ["Si at 4.48 7.17 23.36; 5 neighbours; moved by -0.07 -0.22 -0.02; bonds -2.2%", "W at 2.22 6.11 22.94; 7 neighbours; moved by -0.07 +0.00 -0.15; bonds -2.3%; d centre -2.33 eV", "Si at 4.53 4.77 22.76; 8 neighbours; moved by -0.02 -0.07 -0.04; bonds -1.0%", "Si at 2.22 3.58 22.51; 8 neighbours; moved by -0.05 +0.02 +0.01; bonds +0.0%", "W at 4.52 2.31 22.06; 8 neighbours; moved by -0.01 +0.02 -0.15; bonds -1.5%; d centre -2.41 eV", "Si at 2.29 1.00 21.94; 8 neighbours; moved by +0.02 -0.02 +0.03; bonds +0.4%", "Si at 1.12 9.83 21.67; 8 neighbours; moved by -0.05 +0.02 +0.05; bonds +0.3%", "W at 3.41 8.51 21.30; 9 neighbours; moved by -0.01 -0.02 -0.02; bonds +0.0%; d centre -2.64 eV"]}}}, {"ending": "the second, in which the atom with fewest neighbours is Si, with 5, and each period has 1 more Si atom than the crystal and its terraces would have", "step_energy_meV_per_period": {"r²SCAN+rVV10": 566, "PBEsol": 491, "RPBE": 417, "LDA": 521}, "step_energy_meV_per_ang": {"r²SCAN+rVV10": 125.6, "PBEsol": 108.8, "RPBE": 91.3, "LDA": 115.7}, "agreement": "The methods agree on its sign, and their range is 30% of their mean.", "step_energy_at_the_W-rich_limit_meV_per_period": {"r²SCAN+rVV10": 813, "PBEsol": 827, "RPBE": 648, "LDA": 845}, "step_energy_at_the_Si-rich_limit_meV_per_period": {"r²SCAN+rVV10": 320, "PBEsol": 156, "RPBE": 185, "LDA": 197}, "changes_in_PBEsol's_energy_per_period_in_numerical_checks": {"a slab about 13 Å thick in place of 18": "+7 meV (1%)", "a k-mesh about 1.25 times as coarse each way": "+1 meV (0%)", "the two flat slabs of the nearest thicknesses in place of the line through all": "-15 meV (3%)"}, "trial_with_spin": "In r²SCAN+rVV10, on the relaxation's k-mesh and begun with 1 μB on each transition-metal atom, the thinner slab kept no moment over 0.05 μB.", "vicinal_face's_surface_energy_J_per_m2": {"r²SCAN+rVV10": 2.843, "PBEsol": 2.664, "RPBE": 2.221, "LDA": 2.731}, "vicinal_face's_work_function_eV": {"r²SCAN+rVV10": 4.81, "PBEsol": 4.78, "RPBE": 4.62, "LDA": 4.93}, "step_dipole_debye_per_period": {"r²SCAN+rVV10": -0.623, "PBEsol": -0.48, "RPBE": -0.549, "LDA": -0.453}, "change_in_PBEsol's_dipole_on_the_thinner_slab": "-0.018 debye (4%)", "in_PBEsol": {"missing_neighbours_per_period_beyond_the_terraces'": 4.0, "fall_in_the_step's_energy_by_relaxation_meV_per_period": 106, "slab": {"face": "(3 2 -1)", "atoms": {"Si": 40, "W": 19}, "thickness_in_the_terrace's_layers": 7.6, "cell_ang": [[4.519, 0.0, 0.0], [1.163, 10.061, 0.0], [0.0, 0.0, 29.1]], "upper_face's_atoms_that_lack_neighbours": ["Si at 3.54 6.67 23.22; 5 neighbours; moved by +0.12 -0.07 +0.13; bonds +1.4%", "Si at 1.10 5.43 22.77; 7 neighbours; moved by -0.05 -0.05 -0.03; bonds -0.1%", "W at 3.37 4.19 22.34; 8 neighbours; moved by -0.04 -0.01 -0.15; bonds -1.2%; d centre -2.42 eV", "Si at 1.13 2.88 22.17; 8 neighbours; moved by -0.01 -0.04 -0.03; bonds -0.3%", "Si at 3.36 1.65 21.91; 8 neighbours; moved by -0.04 -0.01 +0.00; bonds -0.1%", "W at 1.13 0.40 21.47; 8 neighbours; moved by +0.00 +0.02 -0.14; bonds -1.7%; d centre -2.38 eV", "Si at 4.58 9.17 21.35; 8 neighbours; moved by +0.03 +0.00 +0.03; bonds +0.0%", "Si at 2.28 7.93 21.23; 9 neighbours; moved by -0.01 +0.04 +0.20; bonds +1.7%"]}}}, {"ending": "the third, in which the atom with fewest neighbours is W, with 5, and each period has 1 fewer Si atom than the crystal and its terraces would have", "step_energy_meV_per_period": {"r²SCAN+rVV10": 1891, "PBEsol": 1943, "RPBE": 1635, "LDA": 1964}, "step_energy_meV_per_ang": {"r²SCAN+rVV10": 419.0, "PBEsol": 429.9, "RPBE": 358.2, "LDA": 436.2}, "agreement": "The methods agree on its sign, and their range is 18% of their mean.", "step_energy_at_the_W-rich_limit_meV_per_period": {"r²SCAN+rVV10": 1644, "PBEsol": 1607, "RPBE": 1404, "LDA": 1640}, "step_energy_at_the_Si-rich_limit_meV_per_period": {"r²SCAN+rVV10": 2137, "PBEsol": 2278, "RPBE": 1866, "LDA": 2289}, "changes_in_PBEsol's_energy_per_period_in_numerical_checks": {"a slab about 13 Å thick in place of 18": "+20 meV (1%)", "a k-mesh about 1.25 times as coarse each way": "+0 meV (0%)", "the two flat slabs of the nearest thicknesses in place of the line through all": "-9 meV (0%)"}, "trial_with_spin": "In r²SCAN+rVV10, on the relaxation's k-mesh and begun with 1 μB on each transition-metal atom, the thinner slab kept up to 0.13 μB on an atom, and changed in energy by -2 meV for each period of step, with its terrace and all that lies beneath.", "vicinal_face's_surface_energy_J_per_m2": {"r²SCAN+rVV10": 3.311, "PBEsol": 3.175, "RPBE": 2.641, "LDA": 3.243}, "vicinal_face's_work_function_eV": {"r²SCAN+rVV10": 4.03, "PBEsol": 4.1, "RPBE": 3.89, "LDA": 4.31}, "step_dipole_debye_per_period": {"r²SCAN+rVV10": 0.317, "PBEsol": 0.331, "RPBE": 0.344, "LDA": 0.3}, "change_in_PBEsol's_dipole_on_the_thinner_slab": "-0.020 debye (6%)", "in_PBEsol": {"missing_neighbours_per_period_beyond_the_terraces'": 4.0, "fall_in_the_step's_energy_by_relaxation_meV_per_period": 215, "slab": {"face": "(3 2 -1)", "atoms": {"W": 21, "Si": 40}, "thickness_in_the_terrace's_layers": 8.4, "cell_ang": [[4.519, 0.0, 0.0], [1.163, 10.061, 0.0], [0.0, 0.0, 29.7]], "upper_face's_atoms_that_lack_neighbours": ["W at 1.18 8.02 23.48; 5 neighbours; moved by +0.01 +0.00 -0.21; bonds -3.7%; d centre -2.02 eV", "Si at 3.42 6.81 23.36; 7 neighbours; moved by +0.01 +0.06 -0.03; bonds -0.1%", "Si at 1.13 5.49 23.06; 8 neighbours; moved by -0.02 +0.02 -0.03; bonds +0.1%", "W at 3.41 4.25 22.66; 8 neighbours; moved by +0.00 +0.05 -0.13; bonds -0.8%; d centre -2.31 eV", "Si at 1.17 2.88 22.54; 8 neighbours; moved by +0.02 -0.04 +0.04; bonds +0.7%", "Si at 3.35 1.67 22.30; 8 neighbours; moved by -0.05 +0.02 +0.09; bonds +0.7%", "W at 1.11 0.36 21.87; 8 neighbours; moved by -0.02 -0.02 -0.05; bonds -0.7%; d centre -2.40 eV", "Si at 4.50 9.17 21.67; 9 neighbours; moved by -0.05 +0.01 +0.05; bonds -0.2%"]}}}], "terrace's_surface_energy_J_per_m2": {"r²SCAN+rVV10": 2.713, "PBEsol": 2.556, "RPBE": 2.132, "LDA": 2.613}, "terrace's_work_function_eV": {"r²SCAN+rVV10": 4.3, "PBEsol": 4.38, "RPBE": 4.17, "LDA": 4.56}, "crystal's_formation_energy_eV_per_formula_unit": {"r²SCAN+rVV10": -0.99, "PBEsol": -1.34, "RPBE": -0.92, "LDA": -1.3}, "bulk_lattices_ang": {"r²SCAN+rVV10": {"a": 3.209, "c": 7.799}, "PBEsol": {"a": 3.204, "c": 7.819}, "RPBE": {"a": 3.242, "c": 7.893}, "LDA": {"a": 3.194, "c": 7.792}}, "run_times": ["r²SCAN+rVV10 fit of a bulk lattice, in VASP, 3 runs (1 to 3 atoms): 93 to 1,597 s each on 16 vCPUs (AMD EPYC, Intel Xeon).", "PBEsol fit of a bulk lattice, in VASP, 3 runs (1 to 3 atoms): 35 to 336 s each on 16 vCPUs (AMD EPYC).", "RPBE fit of a bulk lattice, in VASP, 3 runs (1 to 3 atoms): 32 to 430 s each on 16 vCPUs (AMD EPYC).", "LDA fit of a bulk lattice, in VASP, 3 runs (1 to 3 atoms): 31 to 586 s each on 16 vCPUs (AMD EPYC, Intel Xeon).", "PBEsol relaxation of a slab, in VASP, 7 runs (33 to 61 atoms): 625 to 1,231 s each on 32 vCPUs (AMD EPYC).", "r²SCAN+rVV10 single point of a slab, in VASP, 8 runs (33 to 61 atoms): 309 to 5,245 s each on 32 vCPUs (AMD EPYC, Intel Xeon).", "PBEsol relaxation of a slab, in VASP, 7 runs (12 to 30 atoms): 367 to 2,693 s each on 16 vCPUs (AMD EPYC).", "r²SCAN+rVV10 single point of a slab, in VASP, 7 runs (12 to 30 atoms): 937 to 8,452 s each on 16 vCPUs (AMD EPYC, Intel Xeon).", "PBEsol single point of a slab, in VASP, 10 runs (33 to 61 atoms): 734 to 2,371 s each on 32 vCPUs (AMD EPYC, Intel Xeon).", "PBEsol single point of a slab, in VASP, 7 runs (12 to 30 atoms): 338 to 1,881 s each on 16 vCPUs (AMD EPYC).", "RPBE single point of a slab, in VASP, 4 runs (33 to 61 atoms): 1,084 to 1,812 s each on 32 vCPUs (AMD EPYC, Intel Xeon).", "RPBE single point of a slab, in VASP, 7 runs (12 to 30 atoms): 368 to 2,678 s each on 16 vCPUs (AMD EPYC, Intel Xeon).", "LDA single point of a slab, in VASP, 4 runs (33 to 61 atoms): 1,688 to 2,064 s each on 32 vCPUs (AMD EPYC, Intel Xeon).", "LDA single point of a slab, in VASP, 7 runs (12 to 30 atoms): 410 to 2,634 s each on 16 vCPUs (AMD EPYC)."]}